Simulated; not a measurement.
{"formula": "Cu3Mg2SbO6", "space_group": "R-3c", "property": "relaxed structure and formation energy", "method": {"name": "r²SCAN", "program": "dft", "known_error": "On oxides and halides in our tests, it missed measured formation enthalpies by 0.07 eV per atom and volumes by 1% on average. Its competing phases and elements may have used any of our builds. Put on one zero, their energies agreed within 0.13 meV per atom in nine of ten, but about one magnetic run in fifty ended in another state."}, "notes": ["A learned potential took the relaxation's first steps, and DFT finished it. No distortion of lower symmetry was looked for, except any that an order of spins or orbitals brings, so the crystal may be unstable against one.", "The values with spin–orbit coupling rest on a further run, with no atom moved. All the others leave it out.", "The hull is built from a list of measured and predicted phases of these elements, in the same method. Most of those were relaxed by a learned potential and then loosely by DFT, which in a few left the potential's cell as it was.", "In our tests the cohesive energies of 22 transition metals missed by 0.4 eV per atom on average, and a compound carries its elements' errors in proportion.", "The formation energy is relative to fcc Cu, hcp Mg, rhombohedral Sb and O₂ molecules.", "Our list of phases has no other structure of this formula, so none was compared.", "r²SCAN binds monovalent Cu in oxides too weakly against divalent Cu and the metal, by about 0.1 eV for each Cu atom in our test against measurement. So it makes Cu₂O unstable against CuO and Cu, though the real one is stable.", "r²SCAN puts Cu's and Ag's filled d levels too high, so such a compound's gap is typically 0.8 to 1.5 eV too narrow, and can close."], "structure": {"cell": {"a": 5.351, "c": 34.383}, "sites": [["Cu", "18e", 0.3482, 0, 0.25], ["Mg", "12c", 0, 0, 0.1671], ["Sb", "6b", 0, 0, 0], ["O", "36f", 0.0012, 0.3203, 0.5299]], "relaxed_in": "r²SCAN", "before_relaxation": {"source": "a calculated one from the Open Quantum Materials Database", "space_group": "R-3c", "cell": {"a": 5.34, "c": 34.431}, "sites": [["Cu", "18e", 0.3444, 0, 0.25], ["Mg", "12c", 0, 0, 0.1669], ["Sb", "6b", 0, 0, 0], ["O", "36f", 0.0002, 0.3227, 0.53]]}}, "values": {"formation_energy_eV_per_atom": -1.7, "energy_above_hull_meV_per_atom": 0, "cohesive_energy_eV_per_atom": 4.59, "band_gap_eV": 1.43, "gap_is_direct": true, "least_direct_gap_eV": 1.43, "density_g_per_cm3": 5.34, "volume_Å3_per_atom": 11.84, "magnetic_order": "none", "formation_energy_with_spin_orbit_eV_per_atom": -1.696, "band_gap_with_spin_orbit_eV": 1.43, "least_direct_gap_with_spin_orbit_eV": 1.43, "dimensions_of_bonding": 3, "is_polar": false, "nearest_neighbours_Å": {"Cu–O": 1.84, "Sb–O": 2.0, "Mg–O": 2.09}, "neighbours": {"Cu": "2 O at 1.84 Å (178° apart)", "Mg": "6 O at 2.09 Å [MgO₆ octahedron, angles 79 to 98°]", "Sb": "6 O at 2.00 Å [SbO₆ octahedron, angles 84 to 96°]", "O": "1 Cu at 1.84 Å, 1 Sb at 2.00 Å and 2 Mg at 2.09 Å"}, "shortest_distances_of_other_pairs_Å": {"Cu–Cu": 3.02, "Mg–Sb": 3.09, "Mg–Mg": 3.09, "Cu–Sb": 3.35, "Cu–Mg": 3.37}, "lowest_mixture_of_other_formulas": [{"formula": "Mg4Sb2O9", "space_group": "P-3c1", "share_of_atoms": 0.625, "formation_energy_eV_per_atom": -2.375, "structure_is_from": "Alexandria"}, {"formula": "CuO", "space_group": "C2/c", "share_of_atoms": 0.25, "formation_energy_eV_per_atom": -0.771, "structure_is_from": "the Materials Project"}, {"formula": "Cu", "share_of_atoms": 0.125}], "energy_above_that_mixture_meV_per_atom": -23}, "notes_on_the_results": {"notes": ["Through its 6 O, Mg shares edges with 3 Mg and 3 Sb. Through its 6 O, Sb shares edges with 6 Mg. That count leaves out Cu.", "The relaxed crystal is itself among the listed phases, one from OQMD.", "No moments survive from a start with parallel spins.", "The band gap is direct, at Γ."]}, "run_times": {"relaxation_and_ground_state": ["The learned potential PET-MAD, first guess at the structure, which DFT may not use (24 atoms): 14 s on 4 vCPUs (AMD EPYC).", "r²SCAN single point, 2 runs (24 atoms): 7 s (25 k-points) and 15 s (49 k-points, spin-polarised) on 4 vCPUs (AMD EPYC).", "r²SCAN single point (24 atoms, 196 k-points): 12 s on 16 vCPUs (AMD EPYC).", "r²SCAN relaxation (24 atoms, 49 k-points, 5 steps): 6 s on 16 vCPUs (AMD EPYC).", "r²SCAN single point with band energies (24 atoms, 49 k-points, bands at 46 k-points): 10 s on 16 vCPUs (AMD EPYC).", "r²SCAN single point with band energies, 3 runs (24 atoms, 49 k-points): from 8 s (bands at 4 k-points) to 10 s (bands at 6 k-points) on 4 vCPUs (AMD EPYC), summing to 27 s.", "r²SCAN+SOC single point with band energies (24 atoms, 25 k-points, bands at 7 k-points): 11 s on 16 vCPUs (AMD EPYC).", "Together these used 15 vCPU-minutes."]}}